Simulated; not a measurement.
{"film": "amorphous CaMgSi₂O₆", "guest": "Ag", "charge": "+1", "method": "Plane-wave PAW DFT in our DFT code, at Γ, in fixed periodic cells with one added atom of the guest. Many starts were proposed by a learned potential, and r²SCAN found every structure here, with a cutoff of 330 eV, coarse grids and a held total spin. Energies are single points at those structures, with a free spin and the program's search for lower electronic states, in r²SCAN, r²SCAN+rVV10 and PBEsol at 570 eV, and in HSE06 and DD-PBE0 at 510 eV. (The cutoffs are smooth, and the program's warnings quote their upper ends, 10% higher.) Another method may prefer another site, spin or path than r²SCAN's. DD-PBE0 is PBE0 with 1/ε∞ of exact exchange, here 0.38. A full shell with a wide gap was tested for a magnetic state only in r²SCAN. There is no spin–orbit coupling, and no thermal or zero-point term. A cell's highest filled and lowest empty Kohn–Sham levels are given where they lie at the guest, shifted for its images, which can put them outside the gap.", "cells": "The film is modelled by 6 periodic cells, with no surface, which were chosen from 8 for a low energy, a wide gap and few dangling bonds. First the learned potential PET-MAD-S 1.6 quenched them from the melt at a median rate of about 70 K/ps, with springs to keep hot anions from pairing. r²SCAN, in an earlier build of our DFT code, then aged each by keeping whichever of over 100 local disturbances lowered it, and r²SCAN+rVV10 relaxed it to zero stress. This record uses 2 of them.", "check_against_measurements": "This film and charge haven't been checked. In the method's main check, which it missed, singly charged ions' barriers in SiO₂ and As₂Se₃ were about a quarter too low. Six looser comparisons were from 56% too low to 31% too high, and four disputed or doubtful measurements were missed by factors of 2 to 9.", "known_errors": "Cells' barriers scatter by a median 21% of their mean. A missed chain leaves a barrier too high, and a missed site too low. Searched twice as hard from another seed, 11 barriers under 2.8 eV moved by a mean of 7% (37% at worst). Higher ones are usually too high: 11 moved by a mean of 12% (39% at worst), mostly downwards. The RPA, at r²SCAN's structures, differed from 113 full shells' barriers by a mean of 4%, and VASP's r²SCAN from 14 barriers by 1%. In cells four times as large, 9 barriers at charge +1 moved by a mean of 1.4%, and 3 other saddles weren't found again. Real films have rarer and deeper traps, and other defects, than a few small cells do.", "film_alone": {"atoms_in_a_cell": {"Ca": 11, "Mg": 11, "O": 66, "Si": 22}, "density_g_per_cm3": 2.88, "r²SCAN_permittivity_at_Γ_as_a_median_of_three_cells": {"static": 7.91, "optical": 2.63}, "gap_at_Γ_eV": {"r²SCAN": 4.8, "r²SCAN+rVV10": 4.7, "PBEsol": 4.13, "HSE06": 5.9, "DD-PBE0": 7.95}}, "definitions": "A cell's barrier is the highest top on the lowest chain of hops found that takes the guest from its lowest site to a site at least 10 Å away, and counts from the lowest site. The search, in r²SCAN, pulled the guest from the low sites in many directions, ran elastic bands between some of them, converged the saddles that mattered, and relaxed to both sides of each. The other methods were run only at the first site and r²SCAN's one or two highest tops, so they can miss their own highest. It's that atom's own barrier, with no field and no other defect. The charge is the whole cell's, and the barrier has no correction for its images. The film's strain energy is that of its atoms as they stand, with the guest taken away, over the untouched film. Its lasting change compares the last site with the first, each emptied and relaxed. Two of the film's atoms count as bonded up to 0.33 Å over their covalent radii's sum, unless both are Si, Ge, B or P and they share two or more N, O or C neighbours. A bond is listed as broken or made only if their distance also changes by over 0.5 Å, and a metal's contacts with metals, Si or Ge aren't listed.", "this_charge's_mean_energy_over_the_stablest_at_mid-gap_eV": {"r²SCAN": 0.0, "HSE06": 0.0}, "mean_barrier_eV": {"r²SCAN": 1.92, "r²SCAN+rVV10": 1.91, "PBEsol": 1.64, "HSE06": 1.92, "DD-PBE0": 2.0}, "methods_spread_percent_of_r²SCAN's": 19, "methods_agree_on_the_cells'_order": true, "rates": {"about": "log₁₀ of the rate a second of such a move, from each method's mean barrier, with an assumed prefactor of 10¹³ a second, no field, and the film and the charge unchanged. An error of 0.2 eV is 1.5 powers of ten at 400 °C.", "100 °C": {"r²SCAN": -12.9, "r²SCAN+rVV10": -12.8, "PBEsol": -9.1, "HSE06": -12.9, "DD-PBE0": -14.0, "r²SCAN's_slowest_and_fastest_cells": [-15.9, -9.9]}, "400 °C": {"r²SCAN": -1.4, "r²SCAN+rVV10": -1.3, "PBEsol": 0.7, "HSE06": -1.4, "DD-PBE0": -2.0, "r²SCAN's_slowest_and_fastest_cells": [-3.0, 0.3]}}, "by_cell": {"cell 1": {"search": "201 pulls and 7 bands met 66 sites and 16 converged saddles, in 6,542 force calls, of which the last 4,220 gained little or nothing.", "barrier_eV": {"r²SCAN+rVV10": 2.15, "PBEsol": 1.86, "HSE06": 2.15, "DD-PBE0": 2.21, "RPA on r²SCAN's orbitals, at Γ only, with a screening cutoff of 400 eV": 2.27}, "r²SCAN": {"lowest_site": {"film's_bonds_changed": {"broken": {"Ca–O": 2, "Mg–O": 1}, "made": {"Ca–O": 2}}, "neighbours_Å": "O 2.30, O 2.32, O 2.40", "guest's_Bader_charge_e": 0.68, "cell's_moment_μB": 0, "highest_filled_level": {"over_the_film's_valence_edge_eV": -0.16, "share_on_the_guest": 0.53}, "film's_strain_energy_eV": 0.47, "atoms_within_3.6_Å_of_the_guest_xyz": "O 0.08 -2.23 -0.55; O -0.99 1.18 1.74; O 0.92 1.09 -1.93; O 1.60 -0.51 2.26; O -1.94 -0.09 -2.04; O -2.32 1.92 -0.24; Si -2.54 1.33 1.31; O 2.32 1.87 1.13; Si 1.67 -0.08 -2.73; Ca 1.15 -2.67 1.34; O 2.32 -1.25 -1.85; Mg -0.38 0.08 3.24; Si -2.71 1.36 -1.72; Si 2.21 0.96 2.53"}, "highest_top": {"distance_from_the_lowest_site_Å": 6.6, "film's_bonds_changed_since_then": {"broken": {"Ca–O": 6, "Mg–O": 1}, "made": {"Ca–O": 3, "Mg–O": 1}}, "neighbours_Å": "O 2.23, O 2.31, O 2.36, O 2.38, Ca 2.69", "guest's_Bader_charge_e": 0.63, "cell's_moment_μB": 0, "highest_filled_level": {"over_the_film's_valence_edge_eV": -0.26, "share_on_the_guest": 0.27}, "lowest_empty_level": {"over_the_film's_valence_edge_eV": 3.75, "share_on_the_guest": 0.29}, "film's_strain_energy_eV": 2.06}, "hops": [{"top_eV": 0.72, "neighbours_at_the_top_Å": "O 2.24, O 2.37, O 2.44, O 2.66", "next_site_eV": 0.43, "neighbours_there_Å": "O 2.22, O 2.42, O 2.45, O 2.65, O 2.65", "guest_moves_Å": 2.1, "film's_largest_move_Å": 2.3, "lesser_sites_passed": 1}, {"top_eV": 0.66, "neighbours_at_the_top_Å": "O 2.10, O 2.20, O 2.44", "next_site_eV": 0.16, "neighbours_there_Å": "O 2.18, O 2.22, O 2.49, O 2.70", "guest_moves_Å": 3.1, "film's_largest_move_Å": 0.2}, {"top_eV": 1.37, "neighbours_at_the_top_Å": "O 2.13, O 2.21, O 2.28, Ca 2.72", "next_site_eV": 1.12, "neighbours_there_Å": "O 2.23, O 2.27, O 2.36, O 2.47, Ca 2.75, Ca 3.03", "guest_moves_Å": 4.3, "film's_largest_move_Å": 2.2, "lesser_sites_passed": 3}, {"top_eV": 1.51, "top_is": "the highest point of a pull or a band, as no saddle converged", "neighbours_at_the_top_Å": "O 2.19, O 2.32, O 2.43, Ca 2.70, Ca 2.87", "next_site_eV": 1.03, "neighbours_there_Å": "O 2.23, O 2.30, O 2.31, O 2.59, Ca 2.85, Ca 3.25", "guest_moves_Å": 0.3, "film's_largest_move_Å": 0.8}, {"top_is": "a site with next to no barrier beside it", "neighbours_at_the_top_Å": "O 2.23, O 2.31, O 2.36, O 2.38, Ca 2.69", "next_site_eV": 0.86, "neighbours_there_Å": "O 2.15, O 2.22, O 2.37, Mg 2.62", "guest_moves_Å": 5.1, "film's_largest_move_Å": 0.7, "lesser_sites_passed": 2}, {"top_eV": 1.34, "neighbours_at_the_top_Å": "O 2.20, O 2.26, O 2.53, Si 2.56, O 2.58, O 2.60", "next_site_eV": 0.25, "neighbours_there_Å": "O 2.20, O 2.29, O 2.51, O 2.68, Ca 3.10", "guest_moves_Å": 4.6, "film's_largest_move_Å": 0.3}], "film's_bonds_changed_at_the_end": {"broken": {"Ca–O": 2}, "made": {"Ca–O": 1, "Mg–O": 1}}, "lasting_change_in_the_film_eV": -0.05}}, "cell 2": {"search": "153 pulls and 12 bands met 29 sites and 7 converged saddles, in 3,751 force calls, until nothing was left to try.", "barrier_eV": {"r²SCAN": 1.69, "r²SCAN+rVV10": 1.67, "PBEsol": 1.43, "HSE06": 1.69, "DD-PBE0": 1.79}, "r²SCAN": {"lowest_site": {"film's_bonds_changed": {"broken": {"Ca–O": 1, "Mg–O": 1, "Si–O": 1}, "made": {"Mg–O": 2}}, "neighbours_Å": "O 2.20, O 2.29, O 2.33, O 2.47, Ca 2.78", "guest's_Bader_charge_e": 0.64, "cell's_moment_μB": 0, "highest_filled_level": {"over_the_film's_valence_edge_eV": 0.32, "share_on_the_guest": 0.46}, "film's_strain_energy_eV": 0.83, "atoms_within_3.6_Å_of_the_guest_xyz": "O -0.28 -2.13 0.48; O -0.05 2.28 -0.16; O 0.53 0.37 2.23; O 1.35 0.71 -1.95; Ca -0.41 -0.45 -2.71; O -1.61 1.57 -2.08; Si -1.44 2.62 -0.84; Si 2.81 0.43 -1.29; O 2.95 -0.96 -0.55; Si -0.87 -3.02 -0.73; O -3.12 -0.50 0.72; Si 0.40 2.00 2.58; Si 1.71 -0.62 2.83; O -2.60 2.18 0.28; O 3.03 1.69 -0.16; O 1.75 -2.08 2.17; O -0.31 -2.69 -2.21"}, "highest_top": {"distance_from_the_lowest_site_Å": 2.4, "film's_bonds_changed_since_then": {"broken": {"Ca–O": 1, "Mg–O": 2}, "made": {"Ca–O": 3, "Mg–O": 1, "Si–O": 1}}, "neighbours_Å": "O 2.34, O 2.41, O 2.50, O 2.56, O 2.58, O 2.61, Si 2.67, Si 2.69, Ca 2.76", "guest's_Bader_charge_e": 0.62, "cell's_moment_μB": 0, "lowest_empty_level": {"over_the_film's_valence_edge_eV": 3.73, "share_on_the_guest": 0.27}, "film's_strain_energy_eV": 0.84, "atoms_within_3.6_Å_of_the_guest_xyz": "O -1.25 0.04 1.97; O 0.70 2.15 -0.84; O 1.35 -1.87 -0.98; O -0.04 0.50 -2.51; O -1.87 1.54 -0.88; O -0.63 -2.39 0.84; Si -1.82 -1.35 1.37; Si -0.62 1.83 -1.84; Si 1.00 -2.45 0.50; Ca 2.24 0.27 -1.60; O -2.77 -0.95 0.10; O 1.76 -1.65 1.68; Mg -2.19 1.72 1.01; O -0.50 2.76 1.42; Si 0.80 3.17 0.44"}, "hops": [{"top_eV": 1.69, "neighbours_at_the_top_Å": "O 2.34, O 2.41, O 2.50, O 2.56, O 2.58, O 2.61, Si 2.67, Si 2.69, Ca 2.76", "next_site_eV": 0.18, "neighbours_there_Å": "O 2.16, O 2.23, O 2.58, O 2.62, Mg 3.17", "guest_moves_Å": 5.0, "film's_largest_move_Å": 1.0}, {"top_eV": 1.59, "neighbours_at_the_top_Å": "O 2.20, O 2.26, O 2.27, O 2.39, Ca 2.71, Mg 2.77", "next_site_eV": 1.47, "neighbours_there_Å": "O 2.16, O 2.27, O 2.28, O 2.29, Mg 2.71, Ca 2.87, Ca 3.22", "guest_moves_Å": 5.4, "film's_largest_move_Å": 0.5, "lesser_sites_passed": 2}], "film's_bonds_changed_at_the_end": {"broken": {"Ca–O": 1, "Mg–O": 1}, "made": {"Ca–O": 1, "Mg–O": 2, "Si–O": 1}}, "lasting_change_in_the_film_eV": 0.0}}}, "run_times": ["further relaxations at one charge, in r²SCAN at the searches' cutoff, in our DFT code, 2 runs (111 atoms): 56 to 63 s each on one H100.", "a stretch of the search for hops, in r²SCAN at the searches' cutoff, in our DFT code, 2 runs (111 atoms): 464 to 716 s each on one H100.", "bands that could complete a lower chain, in r²SCAN at the searches' cutoff, in our DFT code (111 atoms): 31 s on one H100.", "single points in r²SCAN, with the search for lower states, in our DFT code, 6 runs (110 to 111 atoms): 64 to 457 s each on 8 vCPUs (AMD EPYC 9755).", "single points in r²SCAN, then r²SCAN+rVV10, then PBEsol, with the search for lower states, in our DFT code, 5 runs (111 atoms): 98 to 146 s each on 8 vCPUs (AMD EPYC 9755).", "single points in HSE06, then DD-PBE0, with the search for lower states, in our DFT code, 5 runs (111 atoms): 16 to 19 s each on one H100.", "relaxations of the film with the guest taken out, in r²SCAN at the searches' cutoff, in our DFT code, 2 runs (110 atoms): 149 to 388 s each on 4 vCPUs (AMD EPYC 9755).", "single point with r²SCAN, then the RPA, in our DFT code, 2 runs (111 atoms): 41 to 55 s each on one H100."]}